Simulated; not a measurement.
{"formula": "Cd3ZnTe4", "space_group": "P-43m", "property": "barrier to an atom's migration", "of": {"atom": "Te", "mechanism": "interstitial", "path": "the easiest that leads in all three directions"}, "method": {"name": "r²SCAN+rVV10 in a supercell, on paths from nudged elastic bands in the learned potential PET-MAD", "program": "The DFT code, with UPET 0.3.1 and ASE 3.30 for the paths", "known_error": "For insulators' own interstitials we have compared only four barriers with measurements, and plain r²SCAN was 0.2 to 0.4 eV too low for F in three fluorites, and 0.06 for Ag in AgBr."}, "notes": ["The barrier is the least energy, above the lowest form of one isolated interstitial, at which the hops that were found join into one network in three directions. The energy to make the interstitial, its binding to other defects, and zero-point motion are left out.", "The supercell has 64 atoms and repeats every 12.8 Å, with the crystal's lattice held. The supercell is neutral, but its interstitial may pass charge to the crystal's bands, and a real one may be charged.", "The potential's own values, the hops' lengths, the neighbours at the saddle and the size corrections come from structures that the learned potential PET-MAD relaxed and DFT didn't. The potential was trained on r²SCAN.", "Each energy has its own size correction, for the strain between the defect and its periodic copies, which the potential finds in a cell of 256 atoms.", "The limiting hop is that of DFT's path, and needn't be the one that sets the potential's own barrier.", "For such a defect a potential can be much farther from DFT than for a simple ion in a salt.", "Fixed settings of the search for hops, unless a run says otherwise: BFGS relaxes the defect's forms to 0.015 eV/Å or for 150 steps, whichever comes first. A band starts with 5 to 9 images between its ends, and has springs of 1 eV/Å² and the improved tangent. FIRE moves it to 0.3 eV/Å or for 25 steps, and then, with its top image climbing and looser limits for the others, to 0.04 eV/Å or for 80 steps. A band that passes a resting place is split there. A top image that hasn't settled is then moved on its own, by BFGS. A hop is given up if its ends relax to other places, if over 0.12 eV/Å is left on its top image, or if an atom jumps over 2.2 Å between images. In a larger cell BFGS relaxes each form and saddle to 0.01 eV/Å or for 110 steps, with a saddle kept from moving along its band. Any band still running 120 minutes into the search is stopped, and so is any relaxation at 180 minutes.", "Fixed settings of DFT's correction of a hop: it takes up to 10 quasi-Newton steps, which start from the potential's force constants and move no atom over 0.2 Å. They end once the next is predicted to change the energy by under 0.02 eV, or 0.06 after the last that is allowed, and that change is added. A saddle whose first forces reach 0.15 eV/Å (rms) is also tested by a step off it, if any step is left.", "The values leave out spin–orbit coupling.", "The remaining notes are on the crystal's structure and ground state.", "The gap in r²SCAN+rVV10 is typically 20 to 30% too narrow, by our tests.", "With spin–orbit coupling a gap in r²SCAN+rVV10 is usually too narrow, so it needn't be nearer the real one than the gap without."], "caution": "Some of these results are doubtful; see the notes after them.", "structure": {"cell": {"a": 6.406}, "sites": [["Cd", "3c", 0, 0.5, 0.5], ["Zn", "1a", 0, 0, 0], ["Te", "4e", 0.2393, 0.2393, 0.2393]], "relaxed_in": "r²SCAN+rVV10", "starting_structure": "an ordered model of a disordered alloy, made by putting other elements into a structure from the Materials Project or the Crystallography Open Database and relaxing it with the learned potential PET-OMat"}, "values": {"barrier_in_all_three_directions_eV": 0.34, "hops_calculated_in_DFT": [{"between": "form A and form A", "atoms_move_by_Å": [1.85, 1.41, 1.41], "saddle_above_the_lowest_form_eV": 0.3}, {"between": "form A and form A", "length_Å": 1.93, "direction": "along ⟨110⟩", "saddle_above_the_lowest_form_eV": 0.34}], "neighbours_of_the_atom_that_moves_farthest": {"at_the_limiting_saddle": "1 Zn at 2.55 Å and 1 Cd at 2.92 Å", "nearest_other_atom_there": "Te at 2.70 Å", "nearest_Zn_there_had_they_not_moved": "2.08 Å"}, "size_correction_in_the_barrier_eV": -0.02, "by_the_learned_potential_alone": {"barrier_in_all_three_directions_eV": 0.36, "energies_along_the_limiting_hop_without_size_correction_eV": [0.0, 0.06, 0.21, 0.33, 0.22, 0.07, 0.01], "limiting_hop_bows_by_Å": 0.5}}, "ground_state": {"method": "r²SCAN+rVV10", "program": "dft", "energy_above_hull_meV_per_atom": 8, "magnetic_order": "none"}, "notes_on_the_results": {"notes": ["As the potential relaxes it, without DFT, the interstitial can rest in several forms. Form A is a pair of Te atoms 2.79 Å apart, in place of one on a site of Te. Form B, which is 0.36 eV higher, is a pair of Te atoms 2.71 Å apart, in place of one on a site of Te.", "For the lowest interstitial, the limiting saddle and the other saddle, DFT's energy is that of a structure which the potential relaxed and DFT didn't, since DFT's forces on it were already small. The path also needs 1 other kind of hop, with a lower saddle, which this calculation left to the potential.", "The interstitial and the saddle were both started with a spin, and ended with none.", "On the potential's interstitial and saddle, r²SCAN+rVV10 found forces of 0.05 eV/Å (rms), so small that the energy to be gained by relaxing was only estimated.", "The easiest path, which crosses the crystal along ⟨110⟩, or along a like direction in a separate row, takes 0.30 eV, by a calculation that rests partly on structures which only the potential relaxed.", "In the supercell the potential has 0.36 eV for the saddle that limits its own easiest path, and on the same structures, with no atom moved, a second potential, PET-OMat, has 0.27 eV.", "The search follows a limited number of forms and hops, and can miss a lower path. Of 40 candidate hops, 8 were followed to a saddle, and 2 of those proved to be several hops in a row."]}, "run_times": {"this_property": ["The learned potential PET-MAD, relaxations and nudged elastic bands for an interstitial's hops (65 atoms, at least 8 paths, minima and saddles relaxed again with 257 atoms): 6.8 min on 16 vCPUs (AMD EPYC).", "The learned potential PET-MAD, finite-difference Hessian to precondition DFT's steps, 3 runs (65 atoms): 40 to 48 s each on 4 vCPUs (Intel Xeon), summing to 2.2 min.", "r²SCAN+rVV10 single point, 3 runs (65 atoms, 1 k-point, spin-polarised): 25 to 43 s each on 16 vCPUs (AMD EPYC), summing to 1.7 min.", "Together these used 2.4 vCPU-hours."]}}